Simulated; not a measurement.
{"formula": "RbZnSbBr6", "space_group": "P312", "property": "orbital make-up of the electronic states", "method": {"name": "r²SCAN+rVV10, with Löwdin's projections of the states", "program": "our DFT code", "known_error": "In our tests on 61 crystals, our DFT code and VASP agreed within 0.05 eV on a centre and 1 point on a share nine times in ten, but another choice of orbitals often changes a share by 10 to 60% of itself, and typically moves a centre by 0.1 eV, or by 0.3 for an early metal's d and 0.7 for a metal's p."}, "notes": ["Our DFT code projects the states on free atoms' orbitals, made orthogonal by Löwdin's method, and our own script averages over energy, so counts and shares are approximate.", "A shell's centre is the mean energy of the middle 80% of its filled states, over all its element's atoms, and its marks are the means around their 10% and 90% points. Its count includes its share of the bonds, so a formally empty shell has one too.", "In our tests against measurement (in arXiv:1505.05245 and arXiv:2007.11150), r²SCAN put the d states of Zn and Cd 1.6 to 3.2 eV too high.", "Energies are from the valence-band top, and states are counted down to −17 eV. A shell may have gaps between its marks, so its centre is a mean and needn't be a level. Weight in a distant band can pull a mark far out, and the centre too.", "The shares of the highest filled and the lowest empty state are means over any states that are degenerate with them. Those within 0.3 eV can differ, since a flatter band nearby can outweigh that state.", "The rest of the states lies in shells that aren't named, such as most elements' outer s, or in no orbital, as between the atoms. Most metals' empty p shells aren't projected on, so their neighbours' counts and shares take in part of that weight.", "These states are calculated without spin–orbit coupling, which would split Br 4p, Rb 4p and Sb 5p.", "The remaining notes are on the crystal's structure and ground state.", "The gap of a halide in r²SCAN+rVV10 is typically 25 to 35% too narrow, by our tests.", "With spin–orbit coupling a gap in r²SCAN+rVV10 is usually too narrow, so it needn't be nearer the real one than the gap without."], "values": {"filled_shells": {"Rb 4p": {"electrons_per_atom": 6.0, "centre_eV": -9.71, "lower_mark_eV": -9.8, "upper_mark_eV": -9.7}, "Zn 3d": {"electrons_per_atom": 10.0, "centre_eV": -5.98, "lower_mark_eV": -6.1, "upper_mark_eV": -5.7}, "Sb 5s": {"electrons_per_atom": 2.0, "centre_eV": -7.35, "lower_mark_eV": -11.1, "upper_mark_eV": 0.0}, "Sb 5p": {"electrons_per_atom": 2.1, "centre_eV": null, "lower_mark_eV": null, "upper_mark_eV": -2.6}, "Br 4p": {"electrons_per_atom": 5.5, "centre_eV": -1.9, "lower_mark_eV": -4.0, "upper_mark_eV": -0.8}}, "shares_within_0.3_eV_of_the_valence_band_top_percent": {"Br 4p": 80, "Sb 5s": 19, "the rest": 1}, "shares_within_0.3_eV_of_the_conduction_band_bottom_percent": {"Sb 5p": 57, "Br 4p": 29, "the rest": 14}, "shares_of_the_highest_filled_state_percent": {"Br 4p": 80, "Sb 5s": 19, "the rest": 1}, "shares_of_the_lowest_empty_state_percent": {"Sb 5p": 57, "Br 4p": 28, "the rest": 15}}, "structure": {"cell": {"a": 7.013, "c": 7.409}, "sites": [["Rb", "1a", 0, 0, 0], ["Zn", "1d", "1/3", "2/3", 0.5], ["Sb", "1f", "2/3", "1/3", 0.5], ["Br", "6l", 0.0209, 0.3794, 0.2898]], "relaxed_in": "r²SCAN+rVV10", "starting_structure": "a calculated one from the Alexandria database"}, "ground_state": {"method": "r²SCAN+rVV10", "program": "our DFT code", "energy_above_hull_meV_per_atom": 65, "magnetic_order": "none"}, "notes_on_the_results": {"notes": ["Part of Sb 5p lies far down, among the s bands, which pull its lower mark down to −12.8 eV, and can pull its centre too, which comes out at −4.36 eV, so neither is given as a value.", "The highest energy at which Rb 4p holds most of the states is −9.67 eV, and the next band begins 1.00 eV above that."]}, "run_times": {"this_property": ["Our DFT code, r²SCAN+rVV10 single point with density of states (9 atoms, 4×4×4 k-mesh, 648-point k-mesh for the density of states): 17 s on 16 vCPUs (AMD EPYC)."]}}